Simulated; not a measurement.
{"series": "The ions of CoClBrₙ, in the gas", "what_changes": "the number of Br ligands, n", "about": "These values are gathered from the members' own records, and the series may have further members that aren't given here. A pair of members is compared in the methods that have both. The methods disagree on it if two put it in opposite orders, each by more than any stated margin, and it's otherwise too close to tell if one is within that margin. Signs are counted likewise. A percentage is null where the mean size is within the margin. Agreement between methods doesn't show that they're right.", "quantities": [{"quantity": "the vertical ionisation energy, in eV", "methods_and_checks": ["Single points in PySCF, in a triple-zeta basis with diffuse functions (quadruple zeta for CCSD(T)), on ωB97X-D3(BJ) structures, with a shared spin–orbit shift and, unless the value is vertical, zero-point energy. A member may never have been made. The check that follows covers only the members that are marked as within it. On 24 measured vertical ionisation energies of transition metals' compounds (d⁰ and d¹⁰ halides and oxides, metallocenes and two carbonyls), ωB97M-V is off by a mean of 0.22 eV (2.3%), which passes the limit of 5% that was set beforehand, as do its trends."], "members": [{"member": "CoCl", "note": "The lowest state of CoCl⁺ at the neutral's structure differs from the neutral's by more than one electron's orbital, so a spectrum's first strong band may be another's. In the reference determinant of CCSD(T), CoCl is a mixture of spins (⟨S²⟩ is 2.62, against 2.00 for a pure triplet), which makes CCSD(T) and B2GP-PLYP-D3(BJ) less sure. Its own record has more doubts.", "ωB97M-V": 8.77, "PBE0-D3(BJ)": 8.61, "r²SCAN-D4": 8.72, "B2GP-PLYP-D3(BJ)": 8.27, "CCSD(T)": 8.57}, {"member": "CoClBr", "ωB97M-V": 10.65, "PBE0-D3(BJ)": 10.21, "r²SCAN-D4": 9.77, "B2GP-PLYP-D3(BJ)": 10.74, "CCSD(T)": 10.59}, {"member": "CoClBr2", "ωB97M-V": 10.5, "PBE0-D3(BJ)": 10.38, "r²SCAN-D4": 10.34, "B2GP-PLYP-D3(BJ)": 10.71, "CCSD(T)": 10.62}], "agreement": {"margin": 0.05, "all methods": {"on_each_member's_sign": {"agree": 3, "disagree": 0}, "on_each_pair's_order": {"agree": 2, "disagree": 1}}, "PBE0-D3(BJ) against ωB97M-V": {"on_each_member's_sign": {"agree": 3, "disagree": 0}, "on_each_pair's_order": {"agree": 2, "disagree": 1}, "mean_difference": -0.24, "mean_absolute_difference_as_percent_of_the_mean_size": 2.4, "mean_absolute_difference_in_changes_between_members_as_percent_of_their_mean_size": 17.0}, "r²SCAN-D4 against ωB97M-V": {"on_each_member's_sign": {"agree": 3, "disagree": 0}, "on_each_pair's_order": {"agree": 2, "disagree": 1}, "mean_difference": -0.363, "mean_absolute_difference_as_percent_of_the_mean_size": 3.6, "mean_absolute_difference_in_changes_between_members_as_percent_of_their_mean_size": 44.1}, "B2GP-PLYP-D3(BJ) against ωB97M-V": {"on_each_member's_sign": {"agree": 3, "disagree": 0}, "on_each_pair's_order": {"agree": 2, "disagree": 0, "too_close_to_tell": 1}, "mean_difference": -0.0667, "mean_absolute_difference_as_percent_of_the_mean_size": 2.7, "mean_absolute_difference_in_changes_between_members_as_percent_of_their_mean_size": 37.8}, "CCSD(T) against ωB97M-V": {"on_each_member's_sign": {"agree": 3, "disagree": 0}, "on_each_pair's_order": {"agree": 2, "disagree": 0, "too_close_to_tell": 1}, "mean_difference": -0.0467, "mean_absolute_difference_as_percent_of_the_mean_size": 1.3, "mean_absolute_difference_in_changes_between_members_as_percent_of_their_mean_size": 17.0}}}, {"quantity": "the adiabatic ionisation energy, in eV", "methods_and_checks": ["Single points in PySCF, in a triple-zeta basis with diffuse functions (quadruple zeta for CCSD(T)), on ωB97X-D3(BJ) structures, with a shared spin–orbit shift and, unless the value is vertical, zero-point energy. A member may never have been made. Each ion has the lowest form that any start reached. Other isomers weren't searched for, and may lie lower. The check that follows covers only the members that are marked as within it. On 23 measured adiabatic ionisation energies of transition metals' compounds (small oxides, carbonyls, Cp compounds and three monofluorides), ωB97M-V is off by a mean of 0.22 eV (2.9%), which passes the limit of 5% that was set beforehand, as do its trends."], "members": [{"member": "CoCl", "note": "In the reference determinant of CCSD(T), CoCl is a mixture of spins (⟨S²⟩ is 2.62, against 2.00 for a pure triplet), which makes CCSD(T) and B2GP-PLYP-D3(BJ) less sure. In B2GP-PLYP-D3(BJ), CoCl slid away from the electronic state that it started in.", "ωB97M-V": 8.75, "PBE0-D3(BJ)": 8.59, "r²SCAN-D4": 8.7, "B2GP-PLYP-D3(BJ)": 8.26, "CCSD(T)": 8.55}, {"member": "CoClBr", "ωB97M-V": 10.61, "PBE0-D3(BJ)": 10.17, "r²SCAN-D4": 9.73, "B2GP-PLYP-D3(BJ)": 10.71, "CCSD(T)": 10.52}, {"member": "CoClBr2", "note": "CoClBr2⁺ has 1 new Br–Br contact at a bonding distance (2.30 Å). So this value isn't comparable with an intact ion's. ωB97M-V is 0.36 eV from CCSD(T) for this value, so the main value is unsure. In r²SCAN-D4 the adiabatic ionisation energy is above the vertical one, by up to 0.14 eV in electronic energy, which a method's own lowest structures and states couldn't give. These are single points on ωB97X-D3(BJ)'s, so at least one of the two values is poor there. Its own record has more doubts.", "ωB97M-V": 9.59, "PBE0-D3(BJ)": 9.89, "r²SCAN-D4": 10.52, "B2GP-PLYP-D3(BJ)": 9.83, "CCSD(T)": 9.95}], "agreement": {"margin": 0.05, "all methods": {"on_each_member's_sign": {"agree": 3, "disagree": 0}, "on_each_pair's_order": {"agree": 2, "disagree": 1}}, "PBE0-D3(BJ) against ωB97M-V": {"on_each_member's_sign": {"agree": 3, "disagree": 0}, "on_each_pair's_order": {"agree": 3, "disagree": 0}, "mean_difference": -0.1, "mean_absolute_difference_as_percent_of_the_mean_size": 3.1, "mean_absolute_difference_in_changes_between_members_as_percent_of_their_mean_size": 39.8}, "r²SCAN-D4 against ωB97M-V": {"on_each_member's_sign": {"agree": 3, "disagree": 0}, "on_each_pair's_order": {"agree": 2, "disagree": 1}, "mean_difference": 0.0, "mean_absolute_difference_as_percent_of_the_mean_size": 6.4, "mean_absolute_difference_in_changes_between_members_as_percent_of_their_mean_size": 97.3}, "B2GP-PLYP-D3(BJ) against ωB97M-V": {"on_each_member's_sign": {"agree": 3, "disagree": 0}, "on_each_pair's_order": {"agree": 3, "disagree": 0}, "mean_difference": -0.05, "mean_absolute_difference_as_percent_of_the_mean_size": 2.9, "mean_absolute_difference_in_changes_between_members_as_percent_of_their_mean_size": 39.2}, "CCSD(T) against ωB97M-V": {"on_each_member's_sign": {"agree": 3, "disagree": 0}, "on_each_pair's_order": {"agree": 3, "disagree": 0}, "mean_difference": 0.0233, "mean_absolute_difference_as_percent_of_the_mean_size": 2.2, "mean_absolute_difference_in_changes_between_members_as_percent_of_their_mean_size": 30.1}}}, {"quantity": "the adiabatic electron affinity, in eV", "methods_and_checks": ["Single points in PySCF, in a triple-zeta basis with diffuse functions (quadruple zeta for CCSD(T)), on ωB97X-D3(BJ) structures, with a shared spin–orbit shift and, unless the value is vertical, zero-point energy. A member may never have been made. Each ion has the lowest form that any start reached. Other isomers weren't searched for, and may lie lower. The check that follows covers only the members that are marked as within it. On 36 measured adiabatic electron affinities of transition metals' compounds (mostly oxides and carbonyls, with only two halides), ωB97M-V is off by a mean of 0.20 eV (9.8%), which passes the limit of 12% that was set beforehand, as do its trends."], "members": [{"member": "CoCl", "note": "In the reference determinant of CCSD(T), CoCl is a mixture of spins (⟨S²⟩ is 2.62, against 2.00 for a pure triplet), which makes CCSD(T) and B2GP-PLYP-D3(BJ) less sure. In B2GP-PLYP-D3(BJ), CoCl slid away from the electronic state that it started in.", "ωB97M-V": 1.36, "PBE0-D3(BJ)": 1.46, "r²SCAN-D4": 1.57, "B2GP-PLYP-D3(BJ)": 1.7, "CCSD(T)": 1.58}, {"member": "CoClBr", "ωB97M-V": 2.6, "PBE0-D3(BJ)": 2.48, "r²SCAN-D4": 2.57, "B2GP-PLYP-D3(BJ)": 2.81, "CCSD(T)": 2.55}, {"member": "CoClBr2", "ωB97M-V": 4.65, "PBE0-D3(BJ)": 4.3, "r²SCAN-D4": 3.74, "B2GP-PLYP-D3(BJ)": 4.48, "CCSD(T)": 4.41}], "agreement": {"margin": 0.05, "all methods": {"on_each_member's_sign": {"agree": 3, "disagree": 0}, "on_each_pair's_order": {"agree": 3, "disagree": 0}}, "PBE0-D3(BJ) against ωB97M-V": {"on_each_member's_sign": {"agree": 3, "disagree": 0}, "on_each_pair's_order": {"agree": 3, "disagree": 0}, "mean_difference": -0.123, "mean_absolute_difference_as_percent_of_the_mean_size": 6.6, "mean_absolute_difference_in_changes_between_members_as_percent_of_their_mean_size": 13.7}, "r²SCAN-D4 against ωB97M-V": {"on_each_member's_sign": {"agree": 3, "disagree": 0}, "on_each_pair's_order": {"agree": 3, "disagree": 0}, "mean_difference": -0.243, "mean_absolute_difference_as_percent_of_the_mean_size": 13.4, "mean_absolute_difference_in_changes_between_members_as_percent_of_their_mean_size": 34.0}, "B2GP-PLYP-D3(BJ) against ωB97M-V": {"on_each_member's_sign": {"agree": 3, "disagree": 0}, "on_each_pair's_order": {"agree": 3, "disagree": 0}, "mean_difference": 0.127, "mean_absolute_difference_as_percent_of_the_mean_size": 8.4, "mean_absolute_difference_in_changes_between_members_as_percent_of_their_mean_size": 15.5}, "CCSD(T) against ωB97M-V": {"on_each_member's_sign": {"agree": 3, "disagree": 0}, "on_each_pair's_order": {"agree": 3, "disagree": 0}, "mean_difference": -0.0233, "mean_absolute_difference_as_percent_of_the_mean_size": 5.9, "mean_absolute_difference_in_changes_between_members_as_percent_of_their_mean_size": 14.0}}}, {"quantity": "the peak of the total cross section for ionisation by electrons, in Å²", "methods_and_checks": ["The binary-encounter-Bethe (BEB) model, on PySCF's Hartree–Fock orbitals with its threshold moved to DFT's ionisation energy, or on G₀W₀'s levels from ωB97X-D3(BJ). Both have core potentials beyond Ne. On 1 measured peak cross section of a transition metal's compound, BEB on Hartree–Fock's levels is off by 0.30 Å² (2.0%), but that is too few to judge."], "members": [{"member": "CoCl", "note": "Hartree–Fock settled in another electronic state than DFT's, so the sum on its levels is rougher than usual. In the reference determinant of CCSD(T), CoCl is a mixture of spins (⟨S²⟩ is 2.62, against 2.00 for a pure triplet), which makes CCSD(T) and B2GP-PLYP-D3(BJ) less sure. Its own record has more doubts.", "BEB on Hartree–Fock's levels": 6.58, "BEB on G₀W₀'s levels": 7.6}, {"member": "CoClBr", "BEB on Hartree–Fock's levels": 9.75, "BEB on G₀W₀'s levels": 10.4}, {"member": "CoClBr2", "BEB on Hartree–Fock's levels": 12.8, "BEB on G₀W₀'s levels": 14.3}], "agreement": {"BEB on G₀W₀'s levels against BEB on Hartree–Fock's levels": {"on_each_member's_sign": {"agree": 3, "disagree": 0}, "on_each_pair's_order": {"agree": 3, "disagree": 0}, "mean_difference": 1.06, "mean_absolute_difference_as_percent_of_the_mean_size": 10.9, "mean_absolute_difference_in_changes_between_members_as_percent_of_their_mean_size": 13.7}}}, {"quantity": "the mean static electronic polarisability, in Å³", "methods_and_checks": ["ωB97M-V without its VV10 term, in PySCF, with all electrons in x2c-TZVPPall and diffuse functions. The polarisability is the electronic part alone, from the dipole in small static fields. The check that follows covers only the members that are marked as within it. On 16 measured polarisabilities (of hydrides, halides, three metallocenes and OsO4), ωB97M-V is off by a mean of 0.31 Å³ (3.6%), which passes the limit of 6% that was set beforehand, as do its trends."], "members": [{"member": "CoCl", "note": "In the reference determinant of CCSD(T), CoCl is a mixture of spins (⟨S²⟩ is 2.62, against 2.00 for a pure triplet), which makes CCSD(T) and B2GP-PLYP-D3(BJ) less sure. In B2GP-PLYP-D3(BJ), CoCl slid away from the electronic state that it started in.", "ωB97M-V": 7.02}, {"member": "CoClBr", "ωB97M-V": 9.48}, {"member": "CoClBr2", "ωB97M-V": 14.8}]}]}